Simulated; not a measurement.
{"formula": "Cr23C6", "space_group": "Fm-3m", "property": "relaxed structure and ground state", "method": {"name": "r²SCAN+D3", "program": "dft", "in_general": "The crystal is relaxed with density functional theory in a plane-wave PAW code, using r²SCAN+D3, with spin. That is r²SCAN, a meta-GGA functional, with the D3(BJ) correction for dispersion forces. DFT starts from a learned potential's guess (PET-MAD or PET-OMat) where that lies near the starting structure, and from the starting structure too where the guess goes far. A few collinear magnetic orders are tried wherever a moment survives, and the relaxation keeps the starting symmetry unless such an order lowers it. All this is at 0 K, for perfectly ordered crystals, without zero-point energy, spin–orbit coupling or a Hubbard U. D3 adds an attraction between pairs of atoms, whose strength goes by their elements and their numbers of neighbours. It is used with Becke–Johnson damping and without its three-body term. D4 has one, but its pair terms differ too, since they depend on charges and have other fitted numbers. In the binding between layers, chains or molecules, that difference outweighed the triples in about half of 38 crystals that we compared. For some elements the pairs' strength can change abruptly with the number of neighbours, which put steps of up to 75 meV per atom in the energies of their measured crystals as we scaled the cells. Such steps turned up with Cr, Mn, Fe, Co, Ni, Ge, Mo, Tc, Ru, Pd, In, Sn, W, Re, Tl and Pb, though seldom with some of them.", "caveats": ["In our tests, without D3, r²SCAN made most magnetic metals' net moments too large, a few by over half. A weak moment can be several times too large, and even a large one may not be real.", "r²SCAN puts the magnetic metals Cr, Fe and Co too low in energy beside many of their compounds, so one that has been made can seem unstable, most of all where that element is among its competing phases. In our tests, the formation energies of CoSb, Co₂P, Zr₂Co, HfCo₂, FeGe, FeSi and Cr₃Si lay about 0.1 to 0.2 eV per atom above measured ones, but those of Pt's alloys with Cr or Fe (CrPt₃, FePt, FePt₃ and Fe₃Pt) lay about as far below."]}, "notes": ["r²SCAN puts the magnetic metals Cr, Fe and Co too low in energy beside many of their compounds, so one that has been made can seem unstable, most of all where that element is among its competing phases. In our tests, the formation energies of CoSb, Co₂P, Zr₂Co, HfCo₂, FeGe, FeSi and Cr₃Si lay about 0.1 to 0.2 eV per atom above measured ones, but those of Pt's alloys with Cr or Fe (CrPt₃, FePt, FePt₃ and Fe₃Pt) lay about as far below.", "In our tests, without D3, r²SCAN made most magnetic metals' net moments too large, a few by over half. A weak moment can be several times too large, and even a large one may not be real.", "The dispersion term of r²SCAN+D3 can change abruptly with an atom's number of neighbours. As we scaled measured crystals' cells, this put steps of up to 53 meV per atom in the energies of some with Cr. We didn't check this crystal or its elements' references for such a step. One could make its cell and energy wrong."], "caution": "Some of these results are doubtful; see the notes after them.", "values": {"volume_Å3_per_atom": 10.21, "density_g_per_cm3": 7.11, "formation_energy_eV_per_atom": 0.072, "band_gap_eV": 0.0, "magnetic_order": "ferrimagnetic", "net_spin_moment_μB_per_formula_unit": 1.41, "largest_atomic_spin_moment_μB": 2.09}, "structure": {"cell": {"a": 10.58}, "sites": [["Cr", "4a", 0, 0, 0], ["Cr", "8c", 0.25, 0.25, 0.25], ["Cr", "32f", 0.3815, 0.3815, 0.3815], ["Cr", "48h", 0, 0.1696, 0.1696], ["C", "24e", 0.2738, 0, 0]], "relaxed_in": "r²SCAN+D3", "starting_structure": "a measured one from the Crystallography Open Database", "before_relaxation": {"space_group": "Fm-3m", "cell": {"a": 10.65}, "sites": [["Cr", "4a", 0, 0, 0], ["Cr", "8c", 0.25, 0.25, 0.25], ["Cr", "32f", 0.3809, 0.3809, 0.3809], ["Cr", "48h", 0, 0.1699, 0.1699], ["C", "24e", 0.2765, 0, 0]]}}, "measured": ["Measured at an unlisted temperature: a = 10.650 Å (Bowman et al., Acta Crystallographica B 28, 3102, 1972; COD 2107332). The relaxed volume is 2.0% smaller. In the measured cell, the relaxed fractional coordinates put every atom within 0.03 Å of its measured place."], "notes_on_the_results": {"notes": ["Relaxed Cr₂₃C₆: space group Fm-3m, 29 atoms in the primitive cell, 10.21 Å³ per atom, 7.11 g/cm³", "Neighbours: Cr1 has 12 Cr at 2.54 Å. Cr2 has 16 Cr (4 at 2.41 and 12 at 2.91 Å). Cr3 has 3 C at 2.11 Å and 10 Cr (1 at 2.41, 3 at 2.51 and 6 at 2.63 Å). Cr4 has 2 C at 2.11 Å (153° apart) and 12 Cr at 2.41 to 2.91 Å. C has 8 Cr at 2.11 Å [CCr₈ square antiprism].", "Formation energy: 0.072 eV per atom, from antiferromagnetic bcc Cr (space group Im-3m) and graphite (space group P6_3/mmc).", "Magnetism: undecided, since the lowest states are too close to rank with confidence. One has a net moment of 1.1 μB per formula unit, and the results here are for another, which is ferrimagnetic, with a net moment of 1.41 μB per formula unit (μ₀M = 0.056 T). Spins are opposed in all of the Cr4–Cr4 pairs at 2.41 Å and in all of the Cr2–Cr3 pairs at 2.41 Å. The moments within atomic spheres, whose radii are about 0.4 of each atom's shortest bond and so grow with it, are Cr1 2.02; Cr2 1.96 and −2.09; Cr3 ±1.60 and ±1.55; Cr4 −1.15 to 1.11 μB.", "This is the lowest state found from 95 collinear starts. On one structure close to the final one, rougher runs with fewer k-points give the states these energies in meV per magnetic atom, by the share of pairs that are opposed: all of Cr4–Cr4 at 2.41 Å, all of Cr2–Cr3 at 2.41 Å, all of Cr3–Cr3 at 2.51 Å, half of Cr1–Cr4 at 2.54 Å and all of Cr4–Cr4 at 2.54 Å (0.6 to 2.0 μB on only 83% of the Cr), −40; all of Cr4–Cr4 at 2.41 Å, all of Cr2–Cr3 at 2.41 Å, half of Cr3–Cr3 at 2.51 Å, all of Cr1–Cr4 at 2.54 Å and none of Cr4–Cr4 at 2.54 Å (0.5 to 2.1 μB on only 74% of the Cr), −14.2; none of Cr4–Cr4 at 2.41 Å, all of Cr2–Cr3 at 2.41 Å, none of Cr3–Cr3 at 2.51 Å, all of Cr1–Cr4 at 2.54 Å and none of Cr4–Cr4 at 2.54 Å (0.2 to 1.9 μB on Cr), 0. The order that ends lowest has all of Cr4–Cr4 at 2.41 Å, all of Cr2–Cr3 at 2.41 Å, all of Cr3–Cr3 at 2.51 Å, half of Cr1–Cr4 at 2.54 Å and 2/3 of Cr4–Cr4 at 2.54 Å opposed. With each relaxed and with the full k-points, this state lies 26 meV per magnetic atom below the state that parallel spins led to. The order that is lowest in the list ends 0.3 meV per magnetic atom above this one. Some spins of a parallel start turned over by themselves, so there is no relaxed parallel state to compare with. The list leaves out further states, from +3.2 up. The atoms that count as magnetic here are 96% of the Cr.", "This order shifts atoms by up to 0.04 Å, which is averaged out in the structure above.", "Band gap (r²SCAN+D3): none, so it is a metal. The density of states at the Fermi level, averaged over about 0.1 eV, is 0.56 per eV per atom. Its spin polarisation is 27%, in favour of the minority spin."]}, "run_times": {"this_calculation": ["The learned potential PET-OMat, first guess at the structure, which DFT may not use (29 atoms): 7 s on 4 vCPUs (Intel Xeon).", "r²SCAN+D3 single point, 8 runs (29 atoms, spin-polarised): from 35 s to 68 s (both of those: 5×5×5 k-mesh, light settings) on 4 vCPUs (AMD EPYC), summing to 6.8 min.", "r²SCAN+D3 single point, 62 runs (spin-polarised, light settings): from 26 s (29 atoms, 5×5×5 k-mesh) to 12 min (58 atoms, 64 k-points) on 16 vCPUs, summing to 3.8 h.", "r²SCAN+D3 single point, 10 runs (spin-polarised, light settings): from 3.8 min (29 atoms, 5×5×5 k-mesh) to 20 min (58 atoms, 64 k-points) on 32 vCPUs, summing to 78 min.", "r²SCAN+D3 relaxation, 4 runs (29 atoms, 5×5×5 k-mesh, spin-polarised): from 26 s (6 steps) to 16 min (11 steps) on 16 vCPUs, summing to 19 min.", "r²SCAN+D3 single point, 9 runs (29 atoms, light settings): from 10 s (5×5×5 k-mesh) to 24 s (5×5×5 k-mesh, spin-polarised) on 4 vCPUs (AMD EPYC), summing to 2.9 min.", "r²SCAN+D3 single point, 14 runs (29 atoms, spin-polarised): from 13 s (5×5×5 k-mesh, light settings) to 4.7 min (7×7×7 k-mesh) on 16 vCPUs, summing to 21 min.", "r²SCAN+D3 single point, with its SCF unconverged, 3 runs (29 atoms, 5×5×5 k-mesh, spin-polarised, light settings): 8.0 to 9.7 min each on 16 vCPUs (AMD EPYC), summing to 26 min.", "r²SCAN+D3 single point with band energies, 2 runs (29 atoms, 7×7×7 k-mesh, spin-polarised): 9.0 min (bands at 211 k-points) and 9.0 min (bands at 210 k-points) on 16 vCPUs (AMD EPYC).", "s-dftd3, D3 dispersion energies at several volumes (29 atoms): 2 s on 4 vCPUs (AMD EPYC).", "Together these used 125 vCPU-hours."]}}